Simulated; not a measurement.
{"material": "amorphous Ta₅₇Nb₂₉Hf₁₄ oxide", "family": "optical oxide films and glasses", "design": {"base": "Ta", "second": "Nb", "second_percent": 29, "third": "Hf", "third_percent": 14, "fourth": null, "fourth_percent": 0}, "nominal_atomic_percent": {"Hf": 4.08, "Nb": 8.45, "O": 70.85, "Ta": 16.62}, "method": "One cell of this glass, which learned potentials quenched from the melt and DFT then relaxed. One cell's values scatter about the glass's. Springs kept the hot anions from pairing. So fast a quench leaves more disorder than a real glass has, and the composition may really crystallise or unmix. VASP then calculated the cells in r²SCAN+rVV10 at one k-point, without spin. A cell counts as relaxed if no force is over 0.15 eV/Å. A learned potential proposes how the ions follow a strain or a field, and directions in which it slides are pinned. That can leave one cell's modulus a fifth too high. The moduli are Voigt's averages, an upper bound. Neighbours are counted within 1.32 times the cation's usual distance to its three nearest anions, and their means are over the cations. The mean bond length averages each kind of bond's median. The formation energy is from the elements' crystals and molecules, whose runs had their own cutoff and k-meshes, with no correction. The electrons' responses are plain r²SCAN's. The spectrum is of independent electrons on a finer mesh, with the empty bands raised by HSE06's shift. Tauc's line is fitted where α is 30,000 to 200,000 per cm, and no gap is given where it ends well below the cells' lowest transitions. The index is at 633 nm, from ε∞ in a finite field, with that spectrum's dispersion.", "check_against_measurements": {"summary": "Against measurements on dense films and bulk glasses of oxides and oxynitrides, this method's mean error, and its root-mean-square error in a change, were: density 1% low and 5% (45 cases); Young's modulus 18% low and 21% (29 cases); index 1% high and 3% (34 cases); dielectric constant κ 3% low and 37% (76 cases); Tauc gap 13% low and 23% (31 cases, and 1 with no value). Over amorphous materials of all sorts, they were 1% high and 2% for 50 bond lengths, and 1% high and 13% for 53 coordination numbers. No formation energy or thermal conductivity was compared.", "properties": {"density": {"bar": "met", "least_change_taken_as_resolved": "12%"}, "Young's modulus": {"bar": "missed, with an error in a change of 21% (23% among films), against a bar of 11% and 64% for predicting no change", "least_change_taken_as_resolved": "26%"}, "refractive index": {"bar": "missed, with an error in a change of 4.1% among films, against a bar of 3.5% and 19% for predicting no change", "least_change_taken_as_resolved": "7%"}, "dielectric constant κ": {"bar": "missed, with an error in a change of 37% (45% among films), against a bar of 15% and 90% for predicting no change", "least_change_taken_as_resolved": "57%"}, "Tauc gap": {"bar": "missed, with an error in a change of 23%, against a bar of 9% and 39% for predicting no change", "least_change_taken_as_resolved": "26%"}, "mean bond length": {"bar": "missed, with an error in a change of 2.7% among films, against a bar of 2% and 22% for predicting no change", "least_change_taken_as_resolved": "4%"}, "mean coordination number": {"bar": "missed, with an error in a change of 13% (15% among films), against a bar of 10% and 69% for predicting no change", "least_change_taken_as_resolved": "17%"}}}, "atoms_in_the_cell": {"Hf": 4, "Nb": 8, "O": 68, "Ta": 16}, "density_g_per_cm3": 6.631, "youngs_modulus_gpa": 78.148, "mean_coordination": 5.464, "mean_bond_length_angstrom": 1.959, "formation_energy_ev_per_atom": -3.051, "bulk_modulus_gpa": 60.261, "shear_modulus_gpa": 30.434, "failures": [], "structure_from_the_learned_potential": {"cubic_cell_side_angstrom": 11.15, "positions_angstrom": {"Hf": [[8.178, 5.646, 0.882], [10.683, 2.416, 8.402], [3.453, 6.324, 6.622], [0.797, 6.475, 0.602]], "Nb": [[1.054, 9.924, 2.142], [4.269, 1.197, 5.165], [0.044, 5.716, 6.504], [6.007, 10.496, 7.127], [6.824, 5.115, 7.831], [4.151, 3.231, 8.429], [4.373, 9.534, 9.61], [3.423, 3.885, 0.199]], "O": [[0.615, 8.377, 1.29], [4.341, 5.387, 5.001], [0.427, 10.355, 5.464], [2.419, 1.07, 4.817], [5.252, 8.178, 10.751], [10.981, 4.332, 7.711], [0.016, 7.195, 9.882], [4.479, 10.432, 5.497], [4.033, 8.414, 2.21], [8.008, 5.906, 9.121], [4.095, 1.964, 6.828], [0.255, 7.55, 5.382], [0.93, 1.566, 7.299], [3.171, 4.456, 7.574], [5.937, 8.723, 3.767], [8.541, 9.404, 3.383], [6.458, 9.946, 9.008], [8.786, 2.752, 7.598], [7.759, 0.211, 7.545], [4.323, 0.013, 3.062], [2.355, 6.975, 10.654], [9.744, 0.935, 5.68], [2.114, 9.56, 3.62], [3.049, 2.325, 1.298], [8.117, 2.967, 4.779], [0.375, 3.146, 2.274], [9.3, 2.539, 0.522], [4.584, 10.792, 11.058], [1.637, 5.312, 5.445], [8.959, 4.978, 2.562], [7.304, 1.196, 10.207], [6.086, 3.39, 8.109], [8.815, 7.342, 11.149], [6.456, 8.891, 6.356], [2.684, 3.884, 3.56], [4.344, 10.641, 8.051], [4.958, 2.541, 4.047], [0.822, 5.818, 2.539], [4.317, 4.756, 1.653], [7.939, 1.097, 2.124], [6.513, 4.697, 3.536], [1.617, 6.592, 7.603], [6.702, 6.751, 1.654], [6.352, 0.876, 5.782], [10.557, 10.819, 2.364], [0.394, 2.58, 10.144], [1.671, 4.549, 0.223], [10.252, 5.044, 4.929], [5.389, 6.13, 7.434], [7.746, 5.064, 6.295], [7.165, 4.059, 0.238], [3.54, 7.88, 5.276], [3.641, 7.93, 8.288], [6.888, 9.765, 1.4], [3.318, 2.396, 9.852], [2.537, 9.55, 9.91], [0.624, 9.058, 8.024], [8.951, 9.052, 8.863], [8.982, 9.174, 5.986], [8.031, 6.803, 4.51], [9.024, 10.414, 0.05], [0.305, 2.755, 4.746], [4.494, 4.555, 9.967], [9.827, 0.646, 8.956], [5.565, 1.889, 1.156], [10.261, 5.157, 0.249], [10.006, 6.989, 7.448], [2.195, 10.991, 1.19]], "Ta": [[8.337, 10.825, 9.415], [3.984, 9.155, 4.053], [7.623, 8.535, 4.777], [8.647, 10.57, 1.876], [1.862, 7.91, 9.059], [9.354, 7.327, 9.332], [10.816, 8.91, 6.392], [7.339, 2.222, 0.579], [4.004, 0.713, 1.36], [4.61, 4.334, 3.539], [0.633, 1.129, 5.543], [8.185, 1.712, 6.201], [10.935, 3.399, 0.561], [8.244, 4.823, 4.308], [0.935, 4.401, 3.779], [5.741, 8.302, 1.397]]}}, "structure_relaxed_by_dft": {"cubic_cell_side_angstrom": 11.086, "positions_angstrom": {"Hf": [[8.209, 5.606, 0.81], [10.547, 2.406, 8.223], [3.569, 6.236, 6.646], [0.872, 6.417, 0.535]], "Nb": [[1.017, 9.858, 2.14], [4.168, 1.147, 5.033], [0.112, 5.726, 6.407], [5.944, 10.429, 7.063], [6.957, 4.905, 7.868], [4.138, 3.123, 8.252], [4.445, 9.436, 9.557], [3.503, 3.823, 0.11]], "O": [[0.655, 8.312, 1.264], [4.369, 5.309, 4.997], [0.034, 10.442, 5.422], [2.3, 1.023, 4.751], [5.241, 8.105, 10.743], [10.918, 4.326, 7.564], [0.113, 7.197, 9.789], [4.417, 10.334, 5.44], [3.924, 8.258, 2.206], [8.035, 5.844, 9.201], [3.919, 1.954, 6.663], [0.237, 7.601, 5.317], [1.065, 1.69, 7.232], [3.112, 4.412, 7.547], [5.849, 8.581, 3.702], [8.389, 9.515, 3.525], [6.443, 9.777, 8.937], [8.523, 3.099, 8.009], [7.636, 0.29, 7.584], [4.27, 11.061, 3.033], [2.443, 6.928, 10.538], [9.678, 1.473, 6.375], [2.023, 9.496, 3.666], [3.0, 2.317, 1.19], [8.023, 2.982, 4.955], [0.457, 3.088, 2.146], [9.268, 2.51, 0.452], [4.607, 10.719, 10.997], [1.641, 5.248, 5.346], [8.91, 4.833, 2.497], [7.179, 1.169, 10.146], [6.107, 3.124, 7.619], [8.912, 7.364, 0.073], [6.286, 8.765, 6.304], [2.682, 3.804, 3.526], [4.362, 10.674, 8.026], [4.934, 2.471, 3.928], [0.849, 5.753, 2.457], [4.315, 4.726, 1.594], [7.862, 1.17, 2.155], [6.494, 4.625, 3.528], [1.686, 6.592, 7.495], [6.722, 6.671, 1.635], [6.224, 0.92, 5.827], [10.457, 10.739, 2.363], [0.425, 2.538, 9.945], [1.748, 4.51, 0.094], [10.22, 5.057, 4.832], [5.455, 5.876, 7.522], [7.813, 5.17, 6.322], [7.128, 4.056, 0.17], [3.499, 7.758, 5.264], [3.748, 7.894, 8.234], [6.804, 9.704, 1.457], [3.322, 2.321, 9.691], [2.587, 9.511, 9.831], [0.69, 9.071, 7.933], [8.971, 9.021, 8.81], [8.796, 9.048, 6.069], [8.011, 6.744, 4.38], [8.929, 10.321, 0.111], [0.147, 2.704, 4.571], [4.709, 4.34, 9.802], [9.745, 0.666, 8.995], [5.5, 1.932, 1.127], [10.256, 5.117, 0.152], [10.01, 6.989, 7.424], [2.174, 10.92, 1.198]], "Ta": [[8.286, 10.753, 9.43], [3.884, 9.033, 4.03], [7.508, 8.441, 4.789], [8.53, 10.556, 1.937], [1.912, 7.905, 8.972], [9.354, 7.293, 9.315], [10.663, 8.87, 6.409], [7.3, 2.235, 0.559], [3.973, 0.701, 1.323], [4.586, 4.282, 3.49], [0.544, 1.194, 5.545], [7.856, 2.012, 6.581], [10.937, 3.341, 0.433], [8.231, 4.783, 4.274], [0.913, 4.329, 3.687], [5.7, 8.198, 1.481]]}}, "run_times": ["melt and quench on the learned potential PET-MAD-S 1.6 (with VASP's single points, to correct its pressure), 4 runs (96 to 103 atoms): 5,832 to 7,157 s each on 4 vCPUs (AMD EPYC).", "r²SCAN+rVV10 relaxation in VASP, 6 runs (96 to 103 atoms): 646 to 1,594 s each on 16 vCPUs (AMD EPYC, Intel Xeon).", "r²SCAN response to a field in VASP, 4 runs (96 to 103 atoms): 1,952 to 3,382 s each on 16 vCPUs (AMD EPYC, Intel Xeon).", "r²SCAN+rVV10 force constants in VASP, 4 runs (96 to 103 atoms): 590 to 1,075 s each on 16 vCPUs (AMD EPYC, Intel Xeon).", "r²SCAN+rVV10 elastic constants in VASP, 6 runs (96 to 103 atoms): 838 to 2,617 s each on 16 vCPUs (AMD EPYC, Intel Xeon).", "HSE06 levels in VASP, 4 runs (96 to 103 atoms): 260 to 424 s each on 16 vCPUs (AMD EPYC, Intel Xeon).", "r²SCAN optical spectrum in VASP, 4 runs (96 to 103 atoms): 716 to 1,285 s each on 16 vCPUs (AMD EPYC, Intel Xeon).", "r²SCAN response to a field in VASP (again, by damped steps, as the Born charges had missed their sum rule) (96 atoms): 4,606 s on 16 vCPUs (AMD EPYC).", "melt and quench on the learned potential PET-MAD-S 1.6, 2 runs (96 atoms): 5,453 to 7,516 s each on 4 vCPUs (AMD EPYC)."]}